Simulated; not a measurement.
{"material": "amorphous Lu₀.₆Ta₀.₄O₁.₁₆N₀.₅ on GaN", "family": "amorphous insulators on GaN and silicon carbide", "design": {"channel": "GaN", "host": "Lu", "guest": "Ta", "share": 0.4, "nitrogen": 0.3}, "what": "one cell of amorphous Lu₀.₆Ta₀.₄O₁.₁₆N₀.₅", "formula": "Lu24Ta16N20O46", "method": "Quenched from the melt with the learned potential PET-MAD, which also gave the vibrations, and relaxed with its cell in r²SCAN (our DFT code). The gap with vibrations is from one snapshot, so its difference from the gap at rest is noisy. A gap is at Γ. It passes over one filled level for every 20 anions, and up to as many empty ones that are spread over fewer than ten atoms. The optical permittivity is from r²SCAN in VASP.", "check_against_measurements": {"summary": "Barriers for holes were compared with 18 photoemission values from three groups, mostly of simple oxides on GaN. A change of insulator within one group's values was 0.63 eV off, against 1.03 eV for predicting no change, but among the metal oxides alone it was hardly better than predicting no change. Barriers for electrons failed the same check (1.6 eV off, no better than no change), and oxynitrides, the interface's own dipole and the other properties are unchecked.", "properties": {"barrier for holes": {"bar": "missed, with an error in a change of 0.63 eV, where 0.5 was allowed and predicting no change gives 1.03", "least_change_taken_as_resolved": "0.65 eV"}}, "failed": {"barrier for electrons": "an error in a change of 1.63 eV, against a bar of 0.50 and 1.60 for predicting no change"}}, "known_limit": "Against 12 measured cases on GaN and SiC, ten of this method's conduction edges were within about 0.8 eV, as often high as low. MgO's was about 3 eV too low, and that of an oxide of Al and Ti 1.5 eV too high. So a change in the barrier for electrons between insulators was no better than predicting none.", "caveats": ["By our own rule, a cell is partly crystallised if its cations' strongest Bragg peak is over half a perfect crystal's. Glassy ones have 0.15 to 0.4 of it, and some lie between.", "The hybrid's gaps of these glasses can miss those of real films by about 2 eV either way. Silica's is 9.9 eV against a measured 8.9 (Afanas'ev and Stesmans, 2000), and MgO's barriers on GaN are 2.3 eV for holes and 0.1 for electrons, against a measured 1.2 and 2.8 (Supardan and colleagues, 2019)."], "quench_ps": 14.7, "partly_crystallised": false, "density_g_cm3": 9.245, "optical_permittivity_zz": 4.767, "gap_ev": {"r2scan": 3.194, "hse06": 4.067, "dielectric_dependent_pbe0": 4.495, "dielectric_dependent_pbe0_with_vibrations": 4.137}, "cations": {"Lu": {"anions_around": 6.5, "median_bond_angstrom": 2.266}, "Ta": {"anions_around": 5.438, "median_bond_angstrom": 1.982}}, "largest_force_left_ev_angstrom": 0.05, "structure_from_learned_potential": {"lattice_angstrom": [[11.376, 0.0, 0.0], [0.0, 11.376, 0.0], [0.0, 0.0, 11.376]], "sites_fractional": [["O", 0.3479, 0.6934, 0.6963], ["Ta", 0.2208, 0.3187, 0.6388], ["O", 0.6415, 0.288, 0.6271], ["O", 0.8191, 0.4013, 0.5389], ["Lu", 0.3487, 0.3967, 0.4018], ["Lu", 0.2224, 0.3956, 0.9118], ["Lu", 0.7836, 0.2154, 0.4968], ["Lu", 0.7356, 0.2315, 0.7817], ["Lu", 0.0311, 0.8668, 0.7973], ["Lu", 0.9142, 0.4165, 0.095], ["O", 0.7519, 0.899, 0.3735], ["N", 0.547, 0.7927, 0.4265], ["O", 0.8461, 0.8399, 0.7458], ["O", 0.3955, 0.1188, 0.9612], ["O", 0.2534, 0.4632, 0.7372], ["O", 0.485, 0.557, 0.0783], ["O", 0.0399, 0.8023, 0.3243], ["Lu", 0.1333, 0.7072, 0.0116], ["O", 0.8638, 0.1491, 0.6654], ["O", 0.5134, 0.6843, 0.8681], ["O", 0.4231, 0.0118, 0.5203], ["N", 0.697, 0.1369, 0.3098], ["O", 0.4393, 0.4193, 0.5695], ["Lu", 0.2698, 0.061, 0.8269], ["O", 0.6364, 0.8483, 0.6593], ["N", 0.457, 0.2182, 0.4008], ["O", 0.5798, 0.6841, 0.2357], ["O", 0.2568, 0.5586, 0.9981], ["N", 0.4152, 0.938, 0.2791], ["N", 0.558, 0.347, 0.1286], ["N", 0.8368, 0.5916, 0.9004], ["O", 0.9511, 0.0319, 0.9001], ["Lu", 0.9377, 0.9599, 0.3514], ["Ta", 0.0102, 0.1788, 0.8445], ["Ta", 0.3293, 0.5541, 0.155], ["Ta", 0.137, 0.8225, 0.4683], ["O", 0.2136, 0.4852, 0.2616], ["N", 0.2991, 0.7715, 0.4461], ["O", 0.8976, 0.9636, 0.5453], ["Ta", 0.7829, 0.1134, 0.156], ["O", 0.4283, 0.3893, 0.8881], ["Lu", 0.6326, 0.461, 0.5387], ["Ta", 0.4732, 0.2761, 0.9984], ["O", 0.0494, 0.2966, 0.1748], ["N", 0.2986, 0.7117, 0.1837], ["O", 0.242, 0.2521, 0.2953], ["O", 0.3093, 0.3268, 0.0734], ["Ta", 0.8578, 0.6934, 0.0568], ["Lu", 0.5702, 0.0164, 0.9148], ["O", 0.1023, 0.0449, 0.7406], ["Ta", 0.5714, 0.2499, 0.281], ["Lu", 0.2899, 0.0807, 0.3879], ["Lu", 0.4492, 0.8395, 0.6005], ["N", 0.6348, 0.3996, 0.3418], ["O", 0.5956, 0.2126, 0.908], ["Lu", 0.0739, 0.6144, 0.2875], ["Ta", 0.766, 0.9596, 0.657], ["O", 0.2029, 0.2039, 0.5113], ["Lu", 0.074, 0.322, 0.3686], ["N", 0.7694, 0.6314, 0.4582], ["N", 0.085, 0.6626, 0.829], ["Ta", 0.9076, 0.5374, 0.4925], ["Ta", 0.9748, 0.5381, 0.8279], ["O", 0.7478, 0.5319, 0.1266], ["N", 0.9265, 0.0365, 0.1807], ["N", 0.1923, 0.8863, 0.9272], ["Ta", 0.1903, 0.2213, 0.133], ["Lu", 0.4865, 0.1858, 0.59], ["O", 0.6838, 0.0272, 0.0586], ["O", 0.6208, 0.5642, 0.6905], ["Lu", 0.701, 0.706, 0.7926], ["O", 0.041, 0.4318, 0.9401], ["O", 0.1894, 0.4308, 0.5079], ["Lu", 0.3559, 0.7987, 0.8633], ["Lu", 0.0541, 0.9835, 0.0489], ["Ta", 0.3842, 0.0043, 0.1225], ["Lu", 0.039, 0.1029, 0.5731], ["Lu", 0.167, 0.619, 0.6479], ["Lu", 0.5824, 0.9917, 0.3981], ["N", 0.9946, 0.6058, 0.112], ["N", 0.4528, 0.8893, 0.0179], ["N", 0.1269, 0.9856, 0.4409], ["O", 0.4133, 0.9442, 0.7684], ["Lu", 0.4475, 0.5341, 0.7506], ["O", 0.7038, 0.0452, 0.7885], ["N", 0.2202, 0.0538, 0.1568], ["Ta", 0.4094, 0.7735, 0.3202], ["N", 0.0834, 0.2763, 0.7127], ["N", 0.9589, 0.4754, 0.348], ["O", 0.9675, 0.8137, 0.006], ["O", 0.6604, 0.0661, 0.5512], ["Lu", 0.5577, 0.7328, 0.0455], ["O", 0.4367, 0.5222, 0.2949], ["O", 0.3368, 0.2125, 0.7117], ["O", 0.4753, 0.1422, 0.1595], ["O", 0.9794, 0.5246, 0.6599], ["Ta", 0.703, 0.7425, 0.3513], ["O", 0.0577, 0.6487, 0.4849], ["O", 0.8057, 0.2666, 0.1092], ["Ta", 0.603, 0.496, 0.2017], ["O", 0.8008, 0.7445, 0.2092], ["O", 0.1232, 0.8123, 0.6357], ["O", 0.884, 0.2792, 0.8792], ["O", 0.9541, 0.1887, 0.424], ["O", 0.7167, 0.7744, 0.9734], ["N", 0.1367, 0.1903, 0.9584]]}, "structure_after_r2scan": {"lattice_angstrom": [[10.822, -0.47, 0.228], [-0.47, 11.705, 0.074], [0.228, 0.074, 11.526]], "sites_fractional": [["O", 0.3429, 0.7102, 0.6969], ["Ta", 0.2473, 0.3238, 0.6367], ["O", 0.6284, 0.263, 0.6287], ["O", 0.812, 0.3952, 0.5347], ["Lu", 0.3722, 0.3519, 0.3901], ["Lu", 0.1911, 0.3789, 0.9084], ["Lu", 0.7879, 0.2091, 0.5106], ["Lu", 0.7142, 0.2183, 0.7889], ["Lu", 0.0277, 0.8591, 0.8017], ["Lu", 0.9125, 0.4391, 0.1299], ["O", 0.7558, 0.8992, 0.3641], ["N", 0.5389, 0.7901, 0.4172], ["O", 0.8249, 0.8593, 0.7696], ["O", 0.4109, 0.1494, 0.9693], ["O", 0.2406, 0.4708, 0.7272], ["O", 0.4775, 0.5449, 0.0707], ["O", 0.0177, 0.8085, 0.3363], ["Lu", 0.1476, 0.7077, 0.0007], ["O", 0.8606, 0.1356, 0.6725], ["O", 0.4995, 0.6956, 0.8751], ["O", 0.418, 0.9923, 0.4818], ["N", 0.7491, 0.1475, 0.3221], ["O", 0.4241, 0.3926, 0.5631], ["Lu", 0.2788, 0.0822, 0.8312], ["O", 0.6198, 0.8389, 0.6628], ["N", 0.4846, 0.1902, 0.3818], ["O", 0.5641, 0.6778, 0.2366], ["O", 0.2409, 0.5494, 0.9852], ["N", 0.4244, 0.918, 0.2469], ["N", 0.5267, 0.3434, 0.1477], ["N", 0.8196, 0.6083, 0.9006], ["O", 0.9405, 0.006, 0.9097], ["Lu", 0.9441, 0.9791, 0.3578], ["Ta", 0.0043, 0.1579, 0.8438], ["Ta", 0.3058, 0.5295, 0.1387], ["Ta", 0.1215, 0.8268, 0.4702], ["O", 0.1709, 0.4766, 0.2418], ["N", 0.2784, 0.7681, 0.4324], ["O", 0.8937, 0.9602, 0.5519], ["Ta", 0.8517, 0.1619, 0.179], ["O", 0.3986, 0.4033, 0.8853], ["Lu", 0.6184, 0.44, 0.5583], ["Ta", 0.4693, 0.3061, 0.9905], ["O", 0.009, 0.2908, 0.1787], ["N", 0.2943, 0.6911, 0.1711], ["O", 0.2254, 0.2431, 0.297], ["O", 0.2739, 0.3353, 0.0766], ["Ta", 0.8495, 0.6872, 0.0618], ["Lu", 0.7388, 0.9534, 0.9451], ["O", 0.102, 0.0349, 0.7464], ["Ta", 0.6093, 0.2525, 0.2701], ["Lu", 0.2978, 0.0722, 0.361], ["Lu", 0.4392, 0.8396, 0.5759], ["N", 0.6162, 0.4057, 0.3474], ["O", 0.6181, 0.3091, 0.9129], ["Lu", 0.0827, 0.6334, 0.2849], ["Ta", 0.7516, 0.9652, 0.6569], ["O", 0.2635, 0.1875, 0.5266], ["Lu", 0.0664, 0.3433, 0.3603], ["N", 0.7585, 0.6318, 0.4568], ["N", 0.0808, 0.6648, 0.828], ["Ta", 0.8948, 0.5405, 0.4839], ["Ta", 0.9553, 0.5428, 0.8318], ["O", 0.7398, 0.542, 0.1327], ["N", 0.008, 0.0778, 0.1955], ["N", 0.2149, 0.8937, 0.9237], ["Ta", 0.1652, 0.1953, 0.1445], ["Lu", 0.4616, 0.1422, 0.5899], ["O", 0.7746, 0.0503, 0.091], ["O", 0.6022, 0.5586, 0.6977], ["Lu", 0.6882, 0.7038, 0.7926], ["O", 0.0061, 0.4341, 0.9432], ["O", 0.1922, 0.3953, 0.4936], ["Lu", 0.3904, 0.8475, 0.8412], ["Lu", 0.0716, 0.9744, 0.0447], ["Ta", 0.4287, 0.0162, 0.1005], ["Lu", 0.0611, 0.1054, 0.5791], ["Lu", 0.1587, 0.6284, 0.6499], ["Lu", 0.5883, 0.9985, 0.3665], ["N", 0.9954, 0.6221, 0.1152], ["N", 0.5001, 0.914, 0.9932], ["N", 0.1303, 0.987, 0.4456], ["O", 0.3989, 0.9844, 0.7196], ["Lu", 0.4232, 0.5558, 0.7754], ["O", 0.6763, 0.0387, 0.7968], ["N", 0.255, 0.0602, 0.1484], ["Ta", 0.4011, 0.7665, 0.3063], ["N", 0.1012, 0.2623, 0.725], ["N", 0.9417, 0.4869, 0.3354], ["O", 0.9715, 0.8116, 0.0021], ["O", 0.654, 0.0474, 0.5461], ["Lu", 0.5279, 0.735, 0.0527], ["O", 0.4056, 0.5046, 0.2844], ["O", 0.3534, 0.2267, 0.7275], ["O", 0.5506, 0.114, 0.1645], ["O", 0.9566, 0.5299, 0.6657], ["Ta", 0.6976, 0.743, 0.3504], ["O", 0.0541, 0.6415, 0.4827], ["O", 0.771, 0.2977, 0.1442], ["Ta", 0.5796, 0.4947, 0.2106], ["O", 0.7925, 0.7545, 0.2024], ["O", 0.1022, 0.8071, 0.6343], ["O", 0.8691, 0.2321, 0.8941], ["O", 0.9733, 0.193, 0.444], ["O", 0.7075, 0.7766, 0.985], ["N", 0.1262, 0.1745, 0.9632]]}, "run_times": ["r²SCAN and HSE06 on the channel's crystal in our DFT code (4 atoms): 11 s on 16 vCPUs (Intel Xeon).", "melt, quench and vibrations of the glass with PET-MAD, 6 runs (106 atoms): 2,332 to 2,651 s each on 4 vCPUs (AMD EPYC).", "r²SCAN relaxation of the glass in our DFT code, 6 runs (106 atoms): 667 to 1,831 s each on 16 vCPUs (AMD EPYC, Intel Xeon).", "levels of the glass in our DFT code, once with HSE06 and twice with dielectric-dependent PBE0, 6 runs (106 atoms): 679 to 991 s each on 16 vCPUs (Intel Xeon).", "melt and quench of the insulator on the channel with PET-MAD, 10 runs (282 atoms): 724 to 1,543 s each on 16 vCPUs (AMD EPYC, Intel Xeon).", "r²SCAN relaxation of the stack in our DFT code, 10 runs (372 atoms): 419 to 1,287 s each on 16 vCPUs (Intel Xeon)."]}